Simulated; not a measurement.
{"formula": "LaCuSe2", "space_group": "P2_1/c", "property": "point defect", "of": {"defect": "interstitial Se"}, "method": {"name": "HSE06 supercell at one k-point, with the atoms held where r²SCAN left them after a search in PBEsol, and corrected for its size", "program": "VASP 6.6.1, with our DFT code for the band gap and the permittivities, and pydefect 0.10.1 for the correction"}, "notes": ["Charges from +2 to −2 were calculated, in a supercell of 48 atoms whose images lie 10.2 Å apart. There, at one mean-value k-point, away from Γ, VASP relaxed 16 defect structures with PBEsol, and then, with r²SCAN, the best at each charge that the defect held. A relaxation stops, often at its first step in the second functional, once it is predicted to gain under 4 meV more in the first or 8 meV in the second, and that gain is counted. One that runs out of steps may have up to 50 meV left. The size correction (after Kumagai and Oba) uses a static permittivity of 17 to 21 by axis.", "Only its likeliest places were calculated, so a lower one may have been missed. Only the nearest neighbours are listed, so longer bonds may be left out.", "The remaining notes are on the crystal's structure and ground state.", "r²SCAN puts Cu's and Ag's filled d levels too high, so such a compound's gap is typically 0.6 to 1.1 eV too narrow, and can close."], "caution": "Some of these results are doubtful; see the notes after them.", "values": {"host_band_gap_eV": 1.72}, "structure": {"cell": {"a": 6.853, "b": 7.596, "c": 7.24, "beta": 97.26}, "sites": [["La", "4e", 0.191, 0.0503, 0.2999], ["Cu", "4e", 0.4314, 0.6571, 0.452], ["Se", "4e", 0.0901, 0.7249, 0.4985], ["Se", "4e", 0.4088, 0.1144, 0.7229]], "relaxed_in": "r²SCAN", "starting_structure": "a measured one from the Crystallography Open Database"}, "ground_state": {"method": "r²SCAN", "program": "our DFT code", "energy_above_hull_meV_per_atom": 0, "magnetic_order": "none"}, "notes_on_the_results": {"notes": ["VASP then ran HSE06 on three of the defect's structures and on the perfect cell, with the atoms held. Those are the states that were stable in r²SCAN or might become so, and the hybrid hasn't tested any other charge. The valence-band top is the perfect cell's highest level, moved by r²SCAN's step from its k-point to the true top, and the gap of 1.7 eV is HSE06's by our DFT code.", "As the Fermi level rises through the gap, the defect's charge seems to go from 0 to −2. (0/−2) isn't settled: at a charge of −1, the search for a trapped hole found only one that has at most a quarter of its orbital on any one atom, and whose depth this method can't give. Such a carrier can still be a small polaron that one atom shares with its neighbours. By r²SCAN or r²SCAN+rVV10, with the self-interaction taken out, most that we examined had over two thirds of their orbital on seven atoms. Whatever that state's energy, the charges 0 and −2 cross 1.52 eV above the valence-band top and 0.20 eV below the conduction-band bottom. The charge of 0 may not be stable at all, since the state at a charge of −1 may lie lower. No positive state was found to be stable in the gap (though the crossing (+1/0) lies only 0.18 eV inside the valence band).", "Counting from the valence-band top, the study from r²SCAN's energies, in the same gap, has (0/−2) unsettled at 1.44 eV.", "At a charge of −2, it has 2 Cu at 2.36 to 2.40 Å and 3 La at 2.85 to 3.19 Å, and one Se atom has moved 1.1 Å away from it. At a charge of 0, it has 1 Se at 2.36 Å and 2 Cu at 2.39 to 2.42 Å, and one Se atom has moved 1.2 Å away from it.", "Much of the conduction-band bottom lies on La, whose 4f levels r²SCAN misplaces, so the defect's levels are less sure than usual."], "on_the_method": {"known_error": "This sort of defect wasn't checked systematically, but donors' levels deeper than 0.1 eV were 0.3 eV from measured ones on average, and anion vacancies' 0.5 eV."}}, "run_times": {"this_property": ["Our DFT code, r²SCAN single point (16 atoms, 36 k-points): 19 s on 4 vCPUs (AMD EPYC).", "Our DFT code, HSE06 single point with band energies (16 atoms, 40 k-points, bands at 1 k-point): 4.7 min on 16 vCPUs (AMD EPYC).", "Our DFT code, r²SCAN single point with band energies (16 atoms, 60 k-points, bands at 4 k-points): 26 s on 4 vCPUs (AMD EPYC).", "Our DFT code, r²SCAN DFPT Γ-point phonons, permittivity and Born charges with their ground state (16 atoms, 60 k-points, further k-points of its own for the field's response): 4.2 min on 16 vCPUs (AMD EPYC).", "pydefect, finite-size charge corrections, 22 runs: 2 to 5 s each on 4 vCPUs, summing to 52 s.", "Its runs, timed or not, include those on the perfect crystal, and the semilocal search for the defect's structures."]}}